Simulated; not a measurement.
{"formula": "BiVO4", "space_group": "I4_1/amd", "property": "surface energy and band edges", "of": {"face": "(1 1 0)", "termination": "2 O, with BiV at 0.93 Å beneath it as cut"}, "method": {"name": "r²SCAN on a slab, with HSE06 for the band edges that are marked so", "program": "dft", "known_error": "In our tests on ten faces, ionisation energies were on average 0.4 eV off in HSE06 and 0.8 in r²SCAN, and up to 1.1 and 1.7 too low (MgO), and seven faces' affinities 0.3 and 0.4 eV off on average, and up to 0.9 and 1.2; the surface energy is untested."}, "notes": ["The band edges are the crystal's own, and leave out the face's states in the gap.", "The cut breaks 12.0 Bi–O (2.39 Å) bonds per nm², for the two new faces together.", "The slab is bare and stoichiometric. A learned potential (PET-OMat) chose its cut and starting positions, from which r²SCAN relaxed it, with its middle held. A reconstruction may have been missed.", "The remaining notes are on the crystal's structure and ground state.", "With spin–orbit coupling a gap in r²SCAN is usually too narrow, so it needn't be nearer the real one than the gap without."], "caution": "Some of these results are doubtful; see the notes after them.", "values": {"surface_energy_J_per_m2": 0.59, "ionisation_energy_eV": 7.84, "electron_affinity_eV": 4.97, "ionisation_energy_hse06_eV": 8.34, "electron_affinity_hse06_eV": 4.6, "gap_at_face_eV": 2.7, "empty_surface_states_below_conduction_bottom_eV": 0.16, "tensile_surface_stress_averaged_over_directions_N_per_m": 1.0, "outer_atoms_move_out_from_slab_middle_A": {"O": -0.03}}, "structure": {"origin_choice": 2, "cell": {"a": 7.303, "c": 6.441}, "sites": [["Bi", "4a", 0, 0.75, 0.125], ["V", "4b", 0, 0.25, 0.375], ["O", "16h", 0, 0.0689, 0.2059]], "relaxed_in": "r²SCAN", "starting_structure": "a measured one from the Crystallography Open Database", "slab": {"atoms": 36, "thickness_A": 15.5, "surface_cell": {"a": 6.09, "b": 6.09, "gamma": 116.1}}}, "ground_state": {"method": "r²SCAN", "program": "dft", "energy_above_hull_meV_per_atom": 0, "magnetic_order": "none"}, "notes_on_the_results": {"notes": ["The surface stress isn't converged with thickness: a thinner slab gives 0.8 N/m.", "The values leave out spin–orbit coupling, which takes the crystal's gap from 2.86 to 2.66 eV, and can move both band edges.", "The remaining notes are on the crystal's structure and ground state.", "Without spin–orbit coupling, a wide gap in r²SCAN of an oxide of Bi is typically within about 10% of the measured edge of absorption."]}, "run_times": {"this_property": ["The learned potential PET-OMat, first guess at the structure, which DFT may not use (12 atoms): 10 s on 4 vCPUs (AMD EPYC).", "The learned potential PET-OMat, screening and relaxations of candidate slabs, 3 runs (at most 128 atoms): from 55 s (1 face) to 9.8 min (13 faces) on 16 vCPUs (AMD EPYC), summing to 12 min.", "r²SCAN relaxation in a fixed cell, 6 runs (9 k-points, cell with vacuum): from 14 s (24 atoms, 6 steps) to 24 s (60 atoms, 6 steps) on 16 vCPUs (AMD EPYC), summing to 2.0 min.", "r²SCAN single point, 8 runs: from 8 s (12 atoms, 80 k-points) to 33 s (36 atoms, 12 k-points, cell with vacuum) on 4 vCPUs (AMD EPYC), summing to 2.4 min.", "r²SCAN single point, 4 runs (cell with vacuum): from 14 s (36 atoms, 16 k-points) to 25 s (60 atoms, 16 k-points) on 16 vCPUs (AMD EPYC), summing to 78 s.", "r²SCAN single point with band energies, 3 runs (cell with vacuum): from 25 s (36 atoms, 16 k-points, bands at 20 k-points) to 38 s (60 atoms, 16 k-points, bands at 13 k-points) on 16 vCPUs (AMD EPYC), summing to 1.7 min.", "r²SCAN single point with band energies, 2 runs (12 atoms, bands at 1 k-point): 6 s (45 k-points) and 7 s (4×4×4 k-mesh) on 4 vCPUs (AMD EPYC).", "HSE06 single point with band energies (12 atoms, 4×4×4 k-mesh, bands at 3 k-points): 24 s on 16 vCPUs (AMD EPYC).", "HSE06 single point, 3 runs (4 k-points, cell with vacuum): from 1.7 min (24 atoms) to 3.8 min (36 atoms) on 16 vCPUs (AMD EPYC), summing to 9.1 min.", "Together these used 7.3 vCPU-hours.", "These runs were for 3 cuts of its faces together."]}}